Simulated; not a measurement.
{"formula": "Sc8CO3N4", "space_group": "R-3m", "property": "optical response and colour of a metal", "method": {"name": "r²SCAN", "program": "dft", "known_error": "In our tests on 21 metals, its reflectance near 633 nm missed the measured one by 4 percentage points in the median, but by 19 to 28 in copper, TiN and AuAl₂, and in an earlier test by 38 in VN."}, "notes": ["The spectrum is that of independent particles, without local fields or spin–orbit coupling. The free electrons' damping isn't calculated, but taken as 0.1 eV. The transitions between bands are smeared by 0.1 eV, and their lifetimes, which would smooth peaks and dips, are left out.", "A reflectance is a flat surface's at normal incidence, and the colour is that of its mirror reflection in daylight. They and ε are means over polarisations. The film is free-standing and has that mean ε, and the sunlight is AM1.5G. The sphere is far smaller than the wavelength, and a value for a range is a mean over photon energy. The dip is the lowest clear local minimum from 390 to 750 nm, and its place is only rough.", "The lowest plasmon is taken as the first energy at which ε₁ rises through zero with an ε₂ under 2, or under 5 if that zero is sharp. The strongest peak of energy loss can lie far higher."], "values": {"unscreened_plasma_energy_of_free_electrons_eV": 4.42, "least_unscreened_plasma_energy_over_polarisations_eV": 4.36, "polarisation_of_plasmon_and_onset": "none, as they are those of the mean ε", "lowest_plasmon_eV": 1.65, "interband_onset_eV": null, "width_of_clear_window_above_plasmon_eV": 0.24, "reflectance_percent": {"450 nm": 21, "550 nm": 19, "633 nm": 11, "650 nm": 9}, "permittivity_at_633_nm": {"ε1": 3.4, "ε2": 1.6}, "dip_in_reflectance": {"wavelength_nm": 700, "reflectance_percent": 5}, "interband_ε2": {"0.5 eV": 11, "0.75 eV": 2.8, "1 eV": 1.0, "1.25 eV": 0.68, "1.5 eV": 0.63, "2 eV": 1.6, "3 eV": 3.6, "5 eV": 4.6}, "colour_CIELAB": {"L*": 49, "a*": -8, "b*": -7, "C*": 10}, "sunlight_absorbed_by_an_opaque_piece_percent": 55, "daylight_through_a_10_nm_film_percent": 72, "width_of_hyperbolic_range_eV": 0.0, "absorption_of_a_small_sphere_in_water_um2_per_um3": {"400 to 700 nm": 12, "700 to 1350 nm": 28}, "mean_interband_ε2_from_800_to_2500_nm": 2.2}, "structure": {"cell": {"a": 6.358, "c": 15.595}, "sites": [["Sc", "6c", 0, 0, 0.2459], ["Sc", "18h", 0.1644, 0.8356, 0.085], ["C", "3a", 0, 0, 0], ["O", "9e", 0.5, 0, 0], ["N", "3b", 0, 0, 0.5], ["N", "9d", 0.5, 0, 0.5]], "relaxed_in": "r²SCAN", "starting_structure": "a calculated one from the Alexandria database"}, "ground_state": {"method": "r²SCAN", "program": "dft", "energy_above_hull_meV_per_atom": 7, "magnetic_order": "none"}, "notes_on_the_results": {"notes": ["With the transitions between bands, the lowest plasmon lies at 1.65 eV, where the mean ε₁ rises through zero and ε₂, with the free electrons' part, is 1.0. By axis, the lowest plasmons are: 1.67 eV across c and 1.61 eV along c.", "Up to 8 eV, the mean ε₂ of the transitions between bands has a local peak of 4.1 at 2.7 eV. It is already over 1 at 0.3 eV, the lowest energy that is looked at, so no onset is given. But it falls under 1 higher up. Counting only energies below 5 eV, it stays there longest from 1.01 eV, and that stretch ends at 1.89 eV. It stays under 1 from the plasmon up to 1.89 eV, which is a clear window of 0.24 eV.", "At 633 nm, depending on the polarisation, it reflects 10% across c and 15% along c, a contrast of 6 points by the unrounded values.", "Between 0.5 and 5 eV, a small sphere of it in water absorbs with its most prominent peak at 1.42 eV, where its cross-section for each volume is 104 μm² per μm³ and ε is −3.5 + 1.3i for the polarisation that absorbs most. The sphere's plasmon needs ε₁ near −3.5 and a small ε₂.", "From 1.61 eV to 1.67 eV, ε₁ is negative for one polarisation and positive for another. But to count as hyperbolic it has to be larger in size than ε₂ in both, and no such range is 0.05 eV wide. Within that stretch it comes nearest at 1.64 eV, where ε is −0.41 + 0.95i across c and 0.43 + 1.1i along c."]}, "run_times": {"this_property": ["r²SCAN single point with independent-particle optics (16 atoms, 7×7×7 k-mesh, 100 empty bands, k·p interpolation between the k-points): 38 min on 4 vCPUs (AMD EPYC)."]}}